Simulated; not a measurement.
{"formula": "La3Ni6Sb5", "space_group": "Pmmn", "property": "Bader charges", "method": {"name": "r²SCAN, with Bader's analysis of the density", "program": "our DFT code", "known_error": "In our tests on over 100 crystals, our DFT code's and VASP's mean charges of an element differed by 0.01 e in the median, and by about 0.3 e at most, in perchlorates, where our DFT code's match a calculation with all the electrons."}, "notes": ["Sites are numbered by element in the order of the structure's list, and are given only where an element's atoms differ by 0.05 e or more.", "A Bader charge is not an oxidation state: in a salt it's usually smaller, and in an alloy it also counts how the atoms share the space.", "Our own script averages the atoms' charges, and gives any maximum of the density on a bond between two like atoms of a non-metal or metalloid to those atoms.", "Electrons between the atoms, as in an electride, count as an atom's unless the density has a maximum there.", "The values leave out spin–orbit coupling."], "structure": {"origin_choice": 2, "cell": {"a": 4.322, "b": 12.91, "c": 10.177}, "sites": [["La", "2a", 0.25, 0.25, 0.2408], ["La", "4e", 0.25, 0.5833, 0.2521], ["Ni", "2b", 0.25, 0.75, -0.0038], ["Ni", "2b", 0.25, 0.75, 0.5115], ["Ni", "4e", 0.25, 0.0792, 0.0041], ["Ni", "4e", 0.25, 0.5738, 0.6143], ["Sb", "2a", 0.25, 0.25, 0.8761], ["Sb", "4e", 0.25, 0.1136, 0.5078], ["Sb", "4e", 0.25, 0.582, 0.8654]], "relaxed_in": "r²SCAN", "starting_structure": "a calculated one from the Alexandria database"}, "values": {"mean_charges_e": {"La": 1.51, "Ni": -0.33, "Sb": -0.51}, "charges_of_unlike_sites_e": {"Ni1": -0.31, "Ni2": -0.26, "Ni3": -0.3, "Ni4": -0.4, "Sb1": -0.65, "Sb2": -0.47, "Sb3": -0.49}, "mean_basin_volumes_Å3": {"La": 21.8, "Ni": 15.2, "Sb": 25.5}}, "ground_state": {"method": "r²SCAN", "program": "our DFT code", "energy_above_hull_meV_per_atom": 36, "magnetic_order": "none"}, "run_times": {"this_property": ["Our DFT code, r²SCAN single point with Bader charges (28 atoms, 162 k-points): 94 s on 16 vCPUs (Intel Xeon)."]}}